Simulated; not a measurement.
{"formula": "MnGeF6", "space_group": "R-3", "property": "relaxed structure and formation energy", "method": {"name": "r²SCAN+U (U = 1.7 eV on Mn)", "program": "dft", "known_error": "On oxides and halides with a U in our tests, it missed measured formation enthalpies by 0.03 eV per atom and volumes by 1% on average. Its competing phases and elements may have used any of our builds. Put on one zero, their energies agreed within 0.13 meV per atom in nine of ten, but about one magnetic run in fifty ended in another state."}, "notes": ["A learned potential took the relaxation's first steps, and DFT finished it. No distortion of lower symmetry was looked for, except any that an order of spins or orbitals brings, so the crystal may be unstable against one.", "The hull is built from a list of measured and predicted phases of these elements, in the same method. Most of those were relaxed by a learned potential and then loosely by DFT, which in a few left the potential's cell as it was.", "The energies of the metals with a U, and of O₂, F₂ and Cl₂, each have a shift that is fitted to measured formation enthalpies.", "In our tests on fluorides of Cr and Co, the method favoured the metal's higher valence by about 0.2 eV per metal atom, which bears on the energy above the hull.", "The formation energy is relative to Mn's fitted energy, diamond Ge and F₂'s fitted energy.", "Our list of phases has no other structure of this formula, so none was compared.", "Its gap is called direct or indirect in the zone of the magnetic cell, which is twice as large as the crystal's primitive cell and folds its bands.", "In our tests on five chlorides and bromides, the gap in r²SCAN with a U was up to 1.5 eV too narrow. We have tested no fluoride, whose gap may be several eV too narrow.", "r²SCAN+U can choose the wrong magnetic order, or give one to a crystal that really has none."], "structure": {"cell": {"a": 5.083, "c": 13.656}, "sites": [["Mn", "3a", 0, 0, 0], ["Ge", "3b", 0, 0, 0.5], ["F", "18f", 0.0312, 0.3927, 0.243]], "relaxed_in": "r²SCAN+U (U = 1.7 eV on Mn)", "before_relaxation": {"source": "a calculated one from the Alexandria database", "space_group": "R-3", "cell": {"a": 5.22, "c": 13.832}, "sites": [["Mn", "3a", 0, 0, 0], ["Ge", "3b", 0, 0, 0.5], ["F", "18f", 0.0292, 0.403, 0.2432]]}}, "values": {"formation_energy_eV_per_atom": -2.821, "energy_above_hull_meV_per_atom": 0, "band_gap_eV": 4.07, "gap_is_direct": true, "least_direct_gap_eV": 4.07, "density_g_per_cm3": 3.94, "volume_Å3_per_atom": 12.73, "magnetic_order": "antiferromagnetic", "kind_of_order_is_decided_in_this_method": true, "net_moment_μB_per_formula_unit": 0.0, "dimensions_of_bonding": 3, "is_polar": false, "nearest_neighbours_Å": {"Ge–F": 1.8, "Mn–F": 2.12}, "neighbours": {"Mn": "6 F at 2.12 Å [MnF₆ octahedron]", "Ge": "6 F at 1.80 Å [GeF₆ octahedron]", "F": "1 Ge at 1.80 Å and 1 Mn at 2.12 Å (Ge–F–Mn 143°)"}, "shortest_distances_of_other_pairs_Å": {"Mn–Ge": 3.71}, "lowest_mixture_of_other_formulas": [{"formula": "GeF4", "space_group": "Cmce", "share_of_atoms": 0.625, "formation_energy_eV_per_atom": -2.549, "structure_is_from": "our own calculations"}, {"formula": "MnF2", "space_group": "P4_2/mnm", "share_of_atoms": 0.375, "formation_energy_eV_per_atom": -2.953, "structure_is_from": "the Materials Project"}], "energy_above_that_mixture_meV_per_atom": -121}, "notes_on_the_results": {"notes": ["Through its 6 F, Mn shares corners with 6 Ge. Through its 6 F, Ge shares corners with 6 Mn.", "The GeF₄ in the mixture lies 4 meV per atom below a measured form, which is in space group I-43m (COD 1530188).", "The relaxed crystal is itself among the listed phases, one built by analogy with a form of MnSnF₆.", "Occupations of the d shells' natural orbitals, out of 1 for each spin, with U = 1.7 eV on Mn: Mn, majority 1.00 × 3, 0.99 × 2 and minority 0.06 × 2, 0.02 × 3."]}, "run_times": {"relaxation_and_ground_state": ["The learned potential PET-OMat, first guess at the structure, which DFT may not use (8 atoms): 10 s on 4 vCPUs (AMD EPYC).", "r²SCAN+U single point, 6 runs (spin-polarised): from 5 s (8 atoms, 98 k-points, light settings) to 13 s (8 atoms, 432 k-points) on 4 vCPUs (AMD EPYC), summing to 45 s.", "r²SCAN+U single point, 3 runs (16 atoms, spin-polarised): from 6 s (54 k-points, light settings) to 13 s (216 k-points) on 16 vCPUs (AMD EPYC), summing to 25 s.", "r²SCAN+U relaxation (8 atoms, 98 k-points, spin-polarised, 8 steps): 16 s on 4 vCPUs (AMD EPYC).", "r²SCAN+U single point with band energies, 2 runs (16 atoms, 216 k-points, spin-polarised): 14 s (bands at 14 k-points) and 21 s (bands at 133 k-points) on 16 vCPUs (AMD EPYC).", "Together these used 21 vCPU-minutes."]}}